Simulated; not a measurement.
{"formula": "Ti2ZnIn2", "space_group": "Cmmm", "property": "a calculation that gave no result", "of": {"calculation": "magnetocrystalline anisotropy", "settings": {"functional": "r2SCAN", "self-consistent": false}}, "method": {"name": "magnetocrystalline anisotropy, for the crystal as relaxed in r²SCAN", "program": "dft"}, "notes": ["The remaining notes are on the crystal's structure and ground state.", "r²SCAN can give a metal moments that are too large, or that the real one lacks, and can choose the wrong order."], "structure": {"cell": {"a": 2.963, "b": 20.965, "c": 3.037}, "sites": [["Ti", "4i", 0, 0.0838, 0], ["Zn", "2c", 0.5, 0, 0.5], ["In", "4j", 0, 0.3148, 0.5]], "relaxed_in": "r²SCAN", "starting_structure": "a calculated one from the Alexandria database"}, "ground_state": {"method": "r²SCAN", "program": "dft", "energy_above_hull_meV_per_atom": 90, "magnetic_order": "antiferromagnetic"}, "notes_on_the_results": {"notes": ["The anisotropy is not settled, since the spins' response to spin–orbit coupling could not be solved."]}, "run_times": {"this_calculation": ["r²SCAN single point with force-theorem magnetic anisotropy, stopped by an error (10 atoms, 270 k-points, spin-polarised): 66 s on 16 vCPUs (Intel Xeon)."]}}